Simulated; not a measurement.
{"formula": "Sr2Au7Sn", "space_group": "P-4m2", "property": "optical response and colour of a metal", "method": {"name": "r²SCAN", "program": "dft", "known_error": "In our tests on 21 metals, its reflectance near 633 nm missed the measured one by 4 percentage points in the median, but by 19 to 28 in copper, TiN and AuAl₂, and in an earlier test by 38 in VN."}, "notes": ["The spectrum is that of independent particles, without local fields or spin–orbit coupling. The free electrons' damping isn't calculated, but taken as 0.1 eV. The transitions between bands are smeared by 0.1 eV, and their lifetimes, which would smooth peaks and dips, are left out.", "A reflectance is a flat surface's at normal incidence, and the colour is that of its mirror reflection in daylight. They and ε are means over polarisations. The film is free-standing and has that mean ε, and the sunlight is AM1.5G. The sphere is far smaller than the wavelength, and a value for a range is a mean over photon energy. The dip is the lowest clear local minimum from 390 to 750 nm, and its place is only rough.", "r²SCAN puts the filled d bands of Au too high, so any transitions from them begin too low, in a true metal by some tenths of an eV.", "The lowest plasmon is taken as the first energy at which ε₁ rises through zero with an ε₂ under 2, or under 5 if that zero is sharp."], "structure": {"cell": {"a": 4.266, "c": 12.723}, "sites": [["Sr", "2g", 0, 0.5, 0.237], ["Au", "1a", 0, 0, 0], ["Au", "1b", 0.5, 0.5, 0], ["Au", "1c", 0.5, 0.5, 0.5], ["Au", "2g", 0, 0.5, 0.6483], ["Au", "2g", 0, 0.5, 0.8575], ["Sn", "1d", 0, 0, 0.5]], "relaxed_in": "r²SCAN", "starting_structure": "a calculated one from the Alexandria database"}, "values": {"unscreened_plasma_energy_of_free_electrons_eV": 4.34, "least_unscreened_plasma_energy_over_polarisations_eV": 3.39, "polarisation_of_plasmon_and_onset": "across c", "lowest_plasmon_eV": null, "interband_onset_eV": null, "reflectance_percent": {"450 nm": 44, "550 nm": 60, "633 nm": 61, "650 nm": 61}, "permittivity_at_633_nm": {"ε1": -7.7, "ε2": 13}, "dip_in_reflectance": {"wavelength_nm": 410, "reflectance_percent": 38}, "interband_ε2": {"0.5 eV": 107, "0.75 eV": 57, "1 eV": 36, "1.25 eV": 24, "1.5 eV": 17, "2 eV": 12, "3 eV": 6.9, "5 eV": 5.9}, "plasmonic_quality_−ε1/ε2_at_633_nm": 0.59, "colour_CIELAB": {"L*": 81, "a*": -2, "b*": 14, "C*": 15}, "sunlight_absorbed_by_an_opaque_piece_percent": 34, "daylight_through_a_10_nm_film_percent": 40, "width_of_hyperbolic_range_eV": 0.0, "absorption_of_a_small_sphere_in_water_um2_per_um3": {"400 to 700 nm": 30, "700 to 1350 nm": 4.9}, "mean_interband_ε2_from_800_to_2500_nm": 43}, "ground_state": {"method": "r²SCAN", "program": "dft", "energy_above_hull_meV_per_atom": 40, "magnetic_order": "none"}, "notes_on_the_results": {"notes": ["The free electrons' plasma energy is 4.34 eV (4.7 across c and 3.4 along c). The plasmon is given for light polarised across c, where the crystal conducts best. That polarisation's ε₁ first rises through zero at 2.96 eV, but with an ε₂ of 7.1 that is too damped to count as a plasmon. That polarisation has no plasmon up to 23 eV.", "For light polarised across c, the ε₂ of the transitions between bands is already over 1 at 0.3 eV, the lowest energy that is looked at, so no onset is given.", "At 633 nm, depending on the polarisation, it reflects 58% across c and 66% along c, a contrast of 8 points.", "The absorption of a small sphere of it in water has no strong, clear peak between 0.5 and 5 eV, but rises to 80 μm² per μm³ by 5 eV. The sphere's plasmon needs ε₁ near −3.5 and a small ε₂.", "From 3.60 eV to 3.95 eV, ε₁ is negative for one polarisation and positive for another, and that is the widest of several such stretches. But to count as hyperbolic it has to be larger in size than ε₂ in both, and no such range is 0.05 eV wide. Within that stretch it comes nearest at 3.80 eV, where ε is −1.1 + 6.4i across c and 0.22 + 6.9i along c."]}, "run_times": {"this_property": ["r²SCAN single point with independent-particle optics (10 atoms, 256 k-points, 128-point k-mesh for the optics, 162 bands, k·p interpolation between the k-points): 1.9 min on 4 vCPUs (AMD EPYC)."]}}